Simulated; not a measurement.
{"title": "Dissociative adsorption, on bare anatase TiO₂(101): H₂ dissociates at a bond to H", "sort": "dissociative adsorption", "process": "Steps of this sort occur in chemical vapour and atomic layer deposition. These molecules and this surface are one of many combinations that were calculated for comparison, and need not be a working process.", "equation": "H₂ → H* + H*", "notation": "A star marks what is bound to the surface.", "surface": "bare anatase TiO₂(101)", "molecules": ["H₂, hydrogen"], "series": [{"series": "on several surfaces: H₂ dissociates at a bond to H", "what_changes": "the surface", "here": "bare anatase TiO₂(101)"}, {"series": "on bare anatase TiO₂(101): HY dissociates at a bond to H", "what_changes": "the molecule HY", "here": "H₂"}], "method": {"slab": "The slab was cut from the bulk crystal, with 4 corrugated layers, of which the lowest is held. Its back is bare and relaxed. The cell has r²SCAN+rVV10's own lattice constants. For this record DFT relaxed all but the 36 held atoms of the slab's 144 (Ti₄₈O₉₆), in a periodic cell of 11.33 by 10.25 Å at 90° (1.16 nm²) that is 27.5 Å high. Any DFT that went into making the slab beforehand, as for its lattice constants, was done in our DFT code, another plane-wave PAW code.", "dft": "Plane-wave PAW DFT in VASP 6.6.1, with a cutoff of 500 eV, the Γ point alone, Gaussian smearing of 0.01 eV and a dipole correction. Each gas is one molecule in a box, at the same cutoff. The PAW datasets are VASP's H_GW, O_GW_new and Ti_sv_GW, whose projectors are applied in real space on slabs. Structures were converged on r²SCAN+rVV10's own forces, to 0.03 eV/Å unless a doubt says otherwise, by our optimiser, in which a learned potential only chooses the next point. Each energy is then a single point from a fresh start, with its total moment held at a whole number. Where a closed shell on a slab had orbitals that polarise easily, or a narrow gap, a start with opposed moments was tried too, and a triplet if that won, if the gap was narrow or, in r²SCAN+rVV10, if one atom had filled and empty levels close together. A molecule with a small gap was tried at other total moments. Other methods began from r²SCAN+rVV10's moments, and on a slab kept an open shell's total. The lowest state is given, and that search can miss a lower one. The values in HSE06-D3(BJ), rev-vdW-DF2 and RPBE are such single points on r²SCAN+rVV10's structures, and not those methods' own minima or saddles. RPBE has no dispersion term, so can put a state that dispersion binds, as it does a large adsorbed molecule, far too high. Short launches in RPBE start each run, seed its spins, and print the charges of r²SCAN+rVV10's orbitals, which they then hold still. Their energies and forces, of which VASP can warn, aren't used.", "search": "Paths were searched with the potential PET-MAD (PET-MAD-S 1.6, learned from r²SCAN without spin), with D3(BJ) added. From 5 choices of reacting atoms it relaxed 191 poses with the bonds half made, tried to climb from 5 of them to saddles, and drove the bonds from 20 other starts, and found 24 paths, repeats included. The choices were of these sorts: with the molecule's H brought to an O atom bonded to two Ti, and its H to a Ti atom bonded to five O, across the bond between those; with the molecule's H brought to an O atom bonded to two Ti, and its H to a Ti atom bonded to five O; with the molecule's H brought to an O atom bonded to three Ti, and its H to a Ti atom bonded to five O, across the bond between those; with the molecule's H brought to an O atom bonded to three Ti, and its H to a Ti atom bonded to five O. A second learned potential made 126 further searches for saddles and relaxed 200 poses of the adsorbed gas. 3 of the lowest paths were then tried in DFT. The record gives one that runs downhill from the gas if there is one, and otherwise the lowest, preferring those without side reactions. Each saddle has a negative curvature in DFT, and was followed down on both sides. A lower path, or another reaction altogether, may exist. Any barrier between the gas and the path's start wasn't searched for in DFT.", "zero_point_terms": "They are harmonic, from the vibrations of 9 atoms at and around the reacting bonds, with all the others held. Each is for r²SCAN+rVV10's own states, and needn't suit a method whose value is between others. DFT's are from central differences of 0.03 Å, which soften the turning of an X–H, so that a free H₂'s or HF's reads up to about 200i cm⁻¹. "}, "known_errors": ["This sort of step missed our check against measurements. Against 2 measured activation energies of water's and methanol's sticking on Si(001), with zero-point terms added, r²SCAN+rVV10 was off by 0.45 eV on average (123% of their mean size), and too low in each. On the same structures the error was 0.27 eV (74%) in HSE06-D3(BJ), 0.33 eV (92%) in rev-vdW-DF2, 0.15 eV (40%) in RPBE. An apparent activation energy of sticking is only a rough measure of the saddle's energy from the gas. No precursor was checked. These checks, and any counts of repeated searches, are from calculations in our DFT code, another code. On our DFT code's structures for 81 cases, VASP's barriers and energies differed from that code's by a mean 0.016 eV in r²SCAN+rVV10 (1.4% of their mean size), by 0.009 eV or less in HSE06-D3(BJ) and RPBE (under 1%), and by 0.031 eV in rev-vdW-DF2 (3%). In the 38 quickest of 64 cases that were repeated whole, r²SCAN+rVV10's values differed by a median 0.013 eV (1%). But three of those searches ended with another path or site, and had values up to fourfold, or 1.5 eV, apart.", "In 97 random steps of this kind, searched with one potential, a second search with twice the tries found a path more than 0.1 eV lower, or one with no barrier, in 16, where barriers averaged 0.9 eV. Three slower ones hadn't ended, and neither search can find a mechanism that wasn't among its routes.", "In our DFT code, a finer k-mesh moved barriers and reaction energies by under 0.01 eV on average (under 1%), and by 0.17 eV at most.", "Energies are electronic ones, extrapolated to no smearing, with no zero-point, thermal or entropy terms and no spin–orbit coupling. They hold for this slab and coverage, and the slab's size wasn't varied for this case."], "reacting_bonds": {"site_and_mechanism": "with the molecule's H brought to an O atom bonded to two Ti, and its H to a Ti atom bonded to five O, across the bond between those", "bonds_to_form": ["H146–O139", "H145–Ti133"], "bonds_to_break": ["H146–H145"], "bonds_free_to_break_or_stay": ["O139–Ti133"]}, "outcome": "One saddle was found on the path.", "values": [{"quantity": "barrier", "definition": "The energy of the saddle less that of the path's start.", "eV": {"r²SCAN+rVV10": 1.23, "HSE06-D3(BJ)": 1.17, "rev-vdW-DF2": 1.26, "RPBE": 1.35}, "agreement": "The slab's 3 methods with dispersion span 0.09 eV, or 7% of r²SCAN+rVV10's value.", "zero_point_term_to_add_eV": {"r²SCAN+rVV10": 0.0}}, {"quantity": "saddle's energy from the gas", "definition": "The energy of the saddle less that of the reactants apart. It's negative where the saddle lies below the gas's level.", "eV": {"r²SCAN+rVV10": 1.07, "HSE06-D3(BJ)": 1.0, "rev-vdW-DF2": 1.14, "RPBE": 1.4}, "agreement": "The slab's 3 methods with dispersion agree on the sign, and span 0.14 eV, or 13% of r²SCAN+rVV10's value. RPBE, without dispersion, has the same sign as r²SCAN+rVV10.", "zero_point_term_to_add_eV": {"r²SCAN+rVV10": 0.09}}, {"quantity": "reverse barrier", "definition": "The energy of the saddle less that of the path's end.", "eV": {"r²SCAN+rVV10": 0.35, "HSE06-D3(BJ)": 0.48, "rev-vdW-DF2": 0.29, "RPBE": 0.26}, "agreement": "The slab's 3 methods with dispersion span 0.19 eV, or 54% of r²SCAN+rVV10's value.", "zero_point_term_to_add_eV": {"r²SCAN+rVV10": -0.09}}, {"quantity": "largest rise", "definition": "Each method's own largest rise from one state to a later one, between the reactants and the products, among the states that it calculated. In r²SCAN+rVV10 it's from the path's start to the saddle.", "eV": {"r²SCAN+rVV10": 1.23, "HSE06-D3(BJ)": 1.17, "rev-vdW-DF2": 1.26, "RPBE": 1.4}, "agreement": "The slab's 3 methods with dispersion span 0.09 eV, or 7% of r²SCAN+rVV10's value.", "zero_point_term_to_add_eV": {"r²SCAN+rVV10": 0.0}}, {"quantity": "adsorption energy", "definition": "The energy of the path's start less that of the reactants apart. It's negative where the gas binds, before it reacts. Only places near the reacting sites were searched.", "eV": {"r²SCAN+rVV10": -0.16, "HSE06-D3(BJ)": -0.17, "rev-vdW-DF2": -0.12, "RPBE": 0.05}, "agreement": "The slab's 3 methods with dispersion agree on the sign, and span 0.05 eV, or 31% of r²SCAN+rVV10's value. RPBE, without dispersion, has the opposite sign to r²SCAN+rVV10.", "zero_point_term_to_add_eV": {"r²SCAN+rVV10": 0.09}}, {"quantity": "reaction energy"}], "rate_constants": {"about": "log₁₀ of rates in s⁻¹ over one saddle at one site, by harmonic transition-state theory. Each takes its method's energies, and r²SCAN+rVV10's quantum vibrations of the atoms that the zero-point terms cover, with those under 50 cm⁻¹ raised to that. The spread is that of the methods with dispersion. It isn't the whole error, since tunnelling, other paths, anharmonic motion and the other atoms' entropy are left out. None is given where a barrier is too low for the theory, or from a molecule that the method binds by under 3kT. They haven't been checked against measurements, and aren't rates of growth or etching.", "tables": [{"of": "From the gas over the saddle. It's for a free site and an ideal gas at 1 Torr, and holds while adsorbed molecules mostly desorb again. None is given where they would mostly fill the site.", "rates": [{"celsius": 100, "log10_per_second": {"r²SCAN+rVV10": -10.9, "HSE06-D3(BJ)": -10.1, "rev-vdW-DF2": -11.9, "RPBE": -15.4}, "spread_in_decades": 1.8}, {"celsius": 200, "log10_per_second": {"r²SCAN+rVV10": -7.8, "HSE06-D3(BJ)": -7.1, "rev-vdW-DF2": -8.5, "RPBE": -11.3}, "spread_in_decades": 1.4}, {"celsius": 300, "log10_per_second": {"r²SCAN+rVV10": -5.8, "HSE06-D3(BJ)": -5.2, "rev-vdW-DF2": -6.4, "RPBE": -8.7}, "spread_in_decades": 1.2}, {"celsius": 400, "log10_per_second": {"r²SCAN+rVV10": -4.3, "HSE06-D3(BJ)": -3.9, "rev-vdW-DF2": -4.8, "RPBE": -6.8}, "spread_in_decades": 0.9}]}, {"of": "Backwards from the path's end over the saddle.", "rates": [{"celsius": 100, "log10_per_second": {"r²SCAN+rVV10": 9.1, "HSE06-D3(BJ)": 7.4, "rev-vdW-DF2": 10.0, "RPBE": 10.4}, "spread_in_decades": 2.6}, {"celsius": 200, "log10_per_second": {"r²SCAN+rVV10": 9.9, "HSE06-D3(BJ)": 8.5, "rev-vdW-DF2": 10.6, "RPBE": 10.9}, "spread_in_decades": 2.1}, {"celsius": 300, "log10_per_second": {"r²SCAN+rVV10": 10.4, "HSE06-D3(BJ)": 9.3, "rev-vdW-DF2": 10.9, "RPBE": 11.2}, "spread_in_decades": 1.6}, {"celsius": 400, "log10_per_second": {"r²SCAN+rVV10": 10.7, "HSE06-D3(BJ)": 9.8, "rev-vdW-DF2": 11.2, "RPBE": 11.4}, "spread_in_decades": 1.4}]}]}, "notes": ["HSE06-D3(BJ)'s exact exchange is on VASP's coarser grid (PRECFOCK = Fast). "], "states": {"about": "All of these are r²SCAN+rVV10's, unless a key names another method. An atom's number is its place in the cell, and a bonded neighbour is any atom within about 1.3 times the sum of the covalent radii, which at a saddle can be a mere contact. Energies count from the surface before the step, with any arriving gas far away. An imaginary wavenumber is from DFT's curvature along a direction that the optimiser's model gave, so its size is roughly a lower limit. Stiff vibrations are the harmonic ones above 1300 cm⁻¹, of the atoms around the reacting bonds alone. A slab's gap and edges are those of the whole thin slab at its k-points, surface states and underside included, so they aren't the material's own. Where a molecule has no bound empty level, its LUMO is a state of its box. The dipole is the whole cell's, and is positive where its positive end is on top. Bader's charges are from VASP's smooth valence density, in basins that critic2 found, and in tests lay up to 0.23 e from those of our DFT code (about 6% of Si's, and 10% of H's). ", "in_order": [{"state": "the surface before the step", "is": "a minimum", "lengths_Å": {"O139–Ti133": 1.82}, "bonded_neighbours_Å": {"Ti133": "O109 1.77, O139 1.82, O127 1.97, O128 1.97, O123 2.03", "O139": "Ti133 1.82, Ti115 1.83"}, "bader_charges_e": {"Ti133": 2.27, "O139": -1.03}, "gap_eV": {"r²SCAN+rVV10": 2.89, "HSE06-D3(BJ)": 4.04}, "band_edges_from_the_vacuum_eV": {"r²SCAN+rVV10": {"highest_filled": -7.86, "lowest_empty": -4.97}, "HSE06-D3(BJ)": {"highest_filled": -8.58, "lowest_empty": -4.55}}, "dipole_e_Å": 0.0}, {"state": "the arriving gas", "is": "a molecule of H₂", "lengths_Å": {"H146–H145": 0.74}, "stiff_vibrations_per_cm": [4388], "bonded_neighbours_Å": {"H145": "H146 0.74", "H146": "H145 0.74"}, "bader_charges_e": {"H145": 0.0, "H146": 0.0}, "homo_lumo_gap_eV": {"r²SCAN+rVV10": 10.86, "HSE06-D3(BJ)": 11.46}}, {"state": "the path's start", "is": "a minimum", "energy_eV": -0.16, "lengths_Å": {"H146–O139": 2.72, "H145–Ti133": 2.54, "H146–H145": 0.75, "O139–Ti133": 1.83}, "stiff_vibrations_per_cm": [4279], "bonded_neighbours_Å": {"Ti133": "O109 1.78, O139 1.83, O128 1.97, O127 1.97, O123 2.03", "O139": "Ti133 1.83, Ti115 1.83", "H145": "H146 0.75", "H146": "H145 0.75"}, "bader_charges_e": {"Ti133": 2.28, "O139": -1.03, "H145": 0.01, "H146": 0.01, "sum over the atoms from the gas": 0.02}, "gap_eV": {"r²SCAN+rVV10": 2.89, "HSE06-D3(BJ)": 4.03}, "dipole_e_Å": 0.08}, {"state": "the saddle", "is": "a saddle", "energy_eV": 1.07, "lengths_Å": {"H146–O139": 1.15, "H145–Ti133": 1.84, "H146–H145": 1.08, "O139–Ti133": 2.15}, "angles_deg": {"H145–H146–O139": 152, "Ti133–O139–H146": 64, "H146–H145–Ti133": 79, "O139–Ti133–H145": 65}, "imaginary_wavenumber_per_cm": 959, "stiff_vibrations_per_cm": [1570, 1843], "bonded_neighbours_Å": {"Ti133": "H145 1.84, H146 1.95, O109 1.87, O123 1.89, O128 1.95, O127 1.95, O139 2.15", "O139": "H146 1.15, Ti115 1.81, Ti133 2.15", "H145": "Ti133 1.84", "H146": "O139 1.15, Ti133 1.95"}, "bader_charges_e": {"Ti133": 2.25, "O139": -1.14, "H145": -0.39, "H146": 0.48, "sum over the atoms from the gas": 0.09}, "gap_eV": {"r²SCAN+rVV10": 2.59, "HSE06-D3(BJ)": 3.65}, "dipole_e_Å": -0.01}, {"state": "the path's end", "is": "a minimum", "lengths_Å": {"H146–O139": 0.96, "H145–Ti133": 1.7, "H146–H145": 2.37, "O139–Ti133": 2.04}, "stiff_vibrations_per_cm": [1674, 3871], "bonded_neighbours_Å": {"Ti133": "H145 1.70, O123 1.92, O128 1.96, O127 1.96, O109 2.02, O139 2.04", "O139": "H146 0.96, Ti115 1.96, Ti133 2.04", "H145": "Ti133 1.70", "H146": "O139 0.96"}, "bader_charges_e": {"Ti133": 2.23, "O139": -1.29, "H145": -0.4, "H146": 0.68, "sum over the atoms from the gas": 0.28}, "gap_eV": {"r²SCAN+rVV10": 1.95, "HSE06-D3(BJ)": 3.02}, "dipole_e_Å": 0.06}]}, "structures": {"about": "Positions in Å of the reacting groups and the atoms that hold them, with the vacuum along +z. The slab is periodic in its plane, so two bonded atoms may be printed a cell apart. The minima and saddles are r²SCAN+rVV10's.", "the path's start": "O109 1.89 1.97 16.45; Ti115 1.89 3.80 17.40; O123 1.89 -0.92 17.39; O127 -0.01 0.53 18.14; O128 3.78 0.53 18.14; Ti133 1.89 1.02 17.96; O139 1.89 2.64 18.82; H145 1.89 -0.30 20.13; H146 1.88 0.41 20.39", "the saddle": "O109 1.89 2.03 16.53; Ti115 1.89 3.80 17.41; O123 1.89 -0.91 17.37; O127 -0.03 0.52 18.12; O128 3.80 0.52 18.12; Ti133 1.89 0.87 18.00; O139 1.89 2.81 18.93; H145 1.89 0.85 19.84; H146 1.89 1.92 19.65", "the path's end": "O109 1.89 2.09 16.53; Ti115 1.89 3.86 17.27; O123 1.89 -0.92 17.41; O127 -0.04 0.52 18.10; O128 3.81 0.52 18.11; Ti133 1.89 0.86 18.12; O139 1.89 2.74 18.88; H145 1.88 0.56 19.80; H146 1.89 2.94 19.82"}, "run_times": ["search for the step's paths with the learned potential PET-MAD and D3(BJ) (146 atoms): 3,335 s on 16 vCPUs (AMD EPYC).", "first guesses at the step's saddles with the learned potential PET-MAD and D3(BJ) (146 atoms): 449 s on 16 vCPUs (AMD EPYC).", "searches for saddles and their ends with a learned potential, and not DFT, 3 runs (146 atoms): 3 to 43 s each on one shared H100.", "turning groups about their bonds, with no energies: 3 s on 4 vCPUs (AMD EPYC).", "relaxations with a learned potential, and not DFT, 2 runs (146 atoms): 28 to 47 s each on one shared H100.", "checks of the proposed structures with the learned potential PET-MAD and D3(BJ), 2 runs (146 atoms): 27 to 106 s each on 8 vCPUs (AMD EPYC, Intel Xeon).", "r²SCAN+rVV10 relaxation in VASP, with the learned potential PET-MAD choosing the steps, 7 runs (144 to 146 atoms): 644 to 1,496 s each on 32 vCPUs (AMD EPYC, Intel Xeon).", "r²SCAN+rVV10 single point in VASP, after a rough start in RPBE, 10 runs (144 to 146 atoms): 392 to 805 s each on 32 vCPUs (AMD EPYC, Intel Xeon).", "r²SCAN+rVV10 relaxation of a molecule in VASP, with the learned potential PET-MAD choosing the steps (2 atoms): 76 s on 8 vCPUs (AMD EPYC).", "r²SCAN+rVV10 single point of a molecule in VASP, after a rough start in RPBE (2 atoms): 79 s on 8 vCPUs (AMD EPYC).", "r²SCAN+rVV10 search for saddles and their ends in VASP, with the learned potential PET-MAD choosing the steps (146 atoms): 11,507 s on 32 vCPUs (AMD EPYC).", "search for the lowest product with the learned potential PET-MAD and D3(BJ) (146 atoms): 837 s on 16 vCPUs (AMD EPYC).", "rev-vdW-DF2 single point of a molecule in VASP, after a rough start in RPBE (2 atoms): 25 s on 8 vCPUs (AMD EPYC).", "RPBE single point of a molecule in VASP, after a rough start in RPBE (2 atoms): 20 s on 8 vCPUs (AMD EPYC).", "HSE06-D3(BJ) single point of a molecule in VASP, after a rough start in RPBE (2 atoms): 20 s on 8 vCPUs (AMD EPYC).", "rev-vdW-DF2 single point in VASP, after a rough start in RPBE, 4 runs (144 to 146 atoms): 345 to 535 s each on 16 vCPUs (AMD EPYC, Intel Xeon).", "RPBE single point in VASP, after a rough start in RPBE, 4 runs (144 to 146 atoms): 331 to 680 s each on 16 vCPUs (AMD EPYC).", "HSE06-D3(BJ) single point in VASP, after a rough start in RPBE, 4 runs (144 to 146 atoms): 2,100 to 4,039 s each on 32 vCPUs (AMD EPYC).", "r²SCAN+rVV10 force constants by finite differences in VASP, 4 runs (144 to 146 atoms): 6,306 to 9,527 s each on 32 vCPUs (AMD EPYC).", "r²SCAN+rVV10 force constants by finite differences in VASP (2 atoms): 261 s on 8 vCPUs (AMD EPYC)."]}